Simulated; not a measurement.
{"series": "HF splitting across B–N in amorphous films", "what_changes": "the film", "about": "These values are gathered from the members' own records, and the series may have further members that aren't given here. A pair of members is compared in the methods that have both. The methods disagree on it if two put it in opposite orders, each by more than any stated margin, and it's otherwise too close to tell if one is within that margin. Signs are counted likewise. A percentage is null where the mean size is within the margin. Agreement between methods doesn't show that they're right.", "quantities": [{"quantity": "the lowest top over the free gas, in eV", "methods_and_checks": ["Plane-wave PAW DFT in VASP 6.6.1, at Γ, in periodic amorphous cells with no surface, which a learned potential quenched or annealed and DFT relaxed. The learned potential PET-MAD searched the bonds, and r²SCAN+rVV10 repeated a few. The other methods are single points at its structures. A molecule H–Y splits across a bond M–X, to give M–Y and X–H. It reacts, with no second one to help it, and energies have no zero-point term. A top is a path's highest saddle, and its barrier counts from the lowest minimum found before it, inside the film. A lowest value is among the few bonds that DFT repeated, and a typical one is a mean over about three near the potential's median. Energies over the free gas include the strain of making room in a cell of fixed volume, which a surface would spare, and which can outweigh the bonds' own energies in a dense film or for a large molecule. At a metal, Y usually ends among several cations, of which M is only one and needn't be the nearest, so a film's different bonds can give much the same products. In a silicate X may have no second Si, so that the reaction there cuts no bridge between two Si. These reactions missed our thin check against measurements: the lowest energies of reaction were about 1.1 eV (530%) too low, the measured ones lay between our lowest and typical ones, and one of three orders was wrong. In small molecules all four functionals put such tops about 0.2 eV (15%) under CCSD(T)'s, so their agreement doesn't bound the error. A typical value is also unsure by about 0.2 eV (11 to 27%), from the choice of bonds. In films with a metal, a harder search moved values by up to 0.4 eV (about half their size), and a large molecule's typical ones by far more."], "members": [{"member": "amorphous SiBCN with 8% H", "note": "By the potential, the molecule splits at another bond first at 4 of 24 random bonds, so it may have easier ways to react. M and X stay bonded.", "r²SCAN+rVV10": -0.62, "r²SCAN": -0.44, "rev-vdW-DF2": -0.49, "PBE0-D3(BJ)": -0.48}, {"member": "amorphous sp²-bonded BN", "note": "Of the 6 bonds studied, the molecule splits at another bond first at 2 and falls apart with no barrier once it's put there at 1. The lowest start with no barrier lies about 1.5 eV over the free gas, in r²SCAN+rVV10. By the potential, the molecule splits at another bond first at 4 of 24 random bonds, so it may have easier ways to react.", "r²SCAN+rVV10": -0.64, "r²SCAN": -0.45, "rev-vdW-DF2": -0.53, "PBE0-D3(BJ)": -0.44}], "agreement": {"margin": 0.1, "all methods": {"on_each_member's_sign": {"agree": 2, "disagree": 0}, "on_each_pair's_order": {"agree": 0, "disagree": 0, "too_close_to_tell": 1}}, "r²SCAN against r²SCAN+rVV10": {"on_each_member's_sign": {"agree": 2, "disagree": 0}, "on_each_pair's_order": {"agree": 0, "disagree": 0, "too_close_to_tell": 1}, "mean_difference": 0.185, "mean_absolute_difference_as_percent_of_the_mean_size": 29.4, "mean_absolute_difference_in_changes_between_members_as_percent_of_their_mean_size": null}, "rev-vdW-DF2 against r²SCAN+rVV10": {"on_each_member's_sign": {"agree": 2, "disagree": 0}, "on_each_pair's_order": {"agree": 0, "disagree": 0, "too_close_to_tell": 1}, "mean_difference": 0.12, "mean_absolute_difference_as_percent_of_the_mean_size": 19.0, "mean_absolute_difference_in_changes_between_members_as_percent_of_their_mean_size": null}, "PBE0-D3(BJ) against r²SCAN+rVV10": {"on_each_member's_sign": {"agree": 2, "disagree": 0}, "on_each_pair's_order": {"agree": 0, "disagree": 0, "too_close_to_tell": 1}, "mean_difference": 0.17, "mean_absolute_difference_as_percent_of_the_mean_size": 27.0, "mean_absolute_difference_in_changes_between_members_as_percent_of_their_mean_size": null}}}, {"quantity": "the barrier at the bond with the lowest top, in eV", "methods_and_checks": ["Plane-wave PAW DFT in VASP 6.6.1, at Γ, in periodic amorphous cells with no surface, which a learned potential quenched or annealed and DFT relaxed. The learned potential PET-MAD searched the bonds, and r²SCAN+rVV10 repeated a few. The other methods are single points at its structures. A molecule H–Y splits across a bond M–X, to give M–Y and X–H. It reacts, with no second one to help it, and energies have no zero-point term. A top is a path's highest saddle, and its barrier counts from the lowest minimum found before it, inside the film. A lowest value is among the few bonds that DFT repeated, and a typical one is a mean over about three near the potential's median. Energies over the free gas include the strain of making room in a cell of fixed volume, which a surface would spare, and which can outweigh the bonds' own energies in a dense film or for a large molecule. At a metal, Y usually ends among several cations, of which M is only one and needn't be the nearest, so a film's different bonds can give much the same products. In a silicate X may have no second Si, so that the reaction there cuts no bridge between two Si. These reactions missed our thin check against measurements: the lowest energies of reaction were about 1.1 eV (530%) too low, the measured ones lay between our lowest and typical ones, and one of three orders was wrong. In small molecules all four functionals put such tops about 0.2 eV (15%) under CCSD(T)'s, so their agreement doesn't bound the error. A typical value is also unsure by about 0.2 eV (11 to 27%), from the choice of bonds. In films with a metal, a harder search moved values by up to 0.4 eV (about half their size), and a large molecule's typical ones by far more."], "members": [{"member": "amorphous SiBCN with 8% H", "note": "By the potential, the molecule splits at another bond first at 4 of 24 random bonds, so it may have easier ways to react. M and X stay bonded.", "r²SCAN": 0.13, "rev-vdW-DF2": 0.18}, {"member": "amorphous sp²-bonded BN", "note": "Of the 6 bonds studied, the molecule splits at another bond first at 2 and falls apart with no barrier once it's put there at 1. By the potential, the molecule splits at another bond first at 4 of 24 random bonds, so it may have easier ways to react.", "r²SCAN+rVV10": 0.04, "r²SCAN": 0.04, "rev-vdW-DF2": 0.02, "PBE0-D3(BJ)": 0.06}]}, {"quantity": "the lowest energy of reaction, in eV", "methods_and_checks": ["Plane-wave PAW DFT in VASP 6.6.1, at Γ, in periodic amorphous cells with no surface, which a learned potential quenched or annealed and DFT relaxed. The learned potential PET-MAD searched the bonds, and r²SCAN+rVV10 repeated a few. The other methods are single points at its structures. A molecule H–Y splits across a bond M–X, to give M–Y and X–H. It reacts, with no second one to help it, and energies have no zero-point term. A top is a path's highest saddle, and its barrier counts from the lowest minimum found before it, inside the film. A lowest value is among the few bonds that DFT repeated, and a typical one is a mean over about three near the potential's median. Energies over the free gas include the strain of making room in a cell of fixed volume, which a surface would spare, and which can outweigh the bonds' own energies in a dense film or for a large molecule. At a metal, Y usually ends among several cations, of which M is only one and needn't be the nearest, so a film's different bonds can give much the same products. In a silicate X may have no second Si, so that the reaction there cuts no bridge between two Si. These reactions missed our thin check against measurements: the lowest energies of reaction were about 1.1 eV (530%) too low, the measured ones lay between our lowest and typical ones, and one of three orders was wrong. In small molecules all four functionals put such tops about 0.2 eV (15%) under CCSD(T)'s, so their agreement doesn't bound the error. A typical value is also unsure by about 0.2 eV (11 to 27%), from the choice of bonds. In films with a metal, a harder search moved values by up to 0.4 eV (about half their size), and a large molecule's typical ones by far more."], "members": [{"member": "amorphous SiBCN with 8% H", "note": "M and X stay bonded.", "r²SCAN+rVV10": -2.73, "r²SCAN": -2.56, "rev-vdW-DF2": -2.54, "PBE0-D3(BJ)": -2.69}, {"member": "amorphous sp²-bonded BN", "r²SCAN+rVV10": -3.8, "r²SCAN": -3.64, "rev-vdW-DF2": -3.54, "PBE0-D3(BJ)": -3.72}], "agreement": {"margin": 0.1, "all methods": {"on_each_member's_sign": {"agree": 2, "disagree": 0}, "on_each_pair's_order": {"agree": 1, "disagree": 0}}, "r²SCAN against r²SCAN+rVV10": {"on_each_member's_sign": {"agree": 2, "disagree": 0}, "on_each_pair's_order": {"agree": 1, "disagree": 0}, "mean_difference": 0.165, "mean_absolute_difference_as_percent_of_the_mean_size": 5.1, "mean_absolute_difference_in_changes_between_members_as_percent_of_their_mean_size": 0.9}, "rev-vdW-DF2 against r²SCAN+rVV10": {"on_each_member's_sign": {"agree": 2, "disagree": 0}, "on_each_pair's_order": {"agree": 1, "disagree": 0}, "mean_difference": 0.225, "mean_absolute_difference_as_percent_of_the_mean_size": 6.9, "mean_absolute_difference_in_changes_between_members_as_percent_of_their_mean_size": 6.5}, "PBE0-D3(BJ) against r²SCAN+rVV10": {"on_each_member's_sign": {"agree": 2, "disagree": 0}, "on_each_pair's_order": {"agree": 1, "disagree": 0}, "mean_difference": 0.06, "mean_absolute_difference_as_percent_of_the_mean_size": 1.8, "mean_absolute_difference_in_changes_between_members_as_percent_of_their_mean_size": 3.7}}}, {"quantity": "a typical energy of reaction, in eV", "methods_and_checks": ["Plane-wave PAW DFT in VASP 6.6.1, at Γ, in periodic amorphous cells with no surface, which a learned potential quenched or annealed and DFT relaxed. The learned potential PET-MAD searched the bonds, and r²SCAN+rVV10 repeated a few. The other methods are single points at its structures. A molecule H–Y splits across a bond M–X, to give M–Y and X–H. It reacts, with no second one to help it, and energies have no zero-point term. A top is a path's highest saddle, and its barrier counts from the lowest minimum found before it, inside the film. A lowest value is among the few bonds that DFT repeated, and a typical one is a mean over about three near the potential's median. Energies over the free gas include the strain of making room in a cell of fixed volume, which a surface would spare, and which can outweigh the bonds' own energies in a dense film or for a large molecule. At a metal, Y usually ends among several cations, of which M is only one and needn't be the nearest, so a film's different bonds can give much the same products. In a silicate X may have no second Si, so that the reaction there cuts no bridge between two Si. These reactions missed our thin check against measurements: the lowest energies of reaction were about 1.1 eV (530%) too low, the measured ones lay between our lowest and typical ones, and one of three orders was wrong. In small molecules all four functionals put such tops about 0.2 eV (15%) under CCSD(T)'s, so their agreement doesn't bound the error. A typical value is also unsure by about 0.2 eV (11 to 27%), from the choice of bonds. In films with a metal, a harder search moved values by up to 0.4 eV (about half their size), and a large molecule's typical ones by far more."], "members": [{"member": "amorphous SiBCN with 8% H", "note": "It's over 3 bonds. The potential found a path of this reaction's own at only 10 of 24 random bonds. M and X stay bonded at 2 of them.", "r²SCAN+rVV10": -0.71, "r²SCAN": -0.53, "rev-vdW-DF2": -0.58, "PBE0-D3(BJ)": -0.68}, {"member": "amorphous sp²-bonded BN", "note": "It's over 3 bonds. The potential found a path of this reaction's own at only 15 of 24 random bonds. M and X stay bonded at 1 of them.", "r²SCAN+rVV10": -0.77, "r²SCAN": -0.59, "rev-vdW-DF2": -0.59, "PBE0-D3(BJ)": -0.66}], "agreement": {"margin": 0.1, "all methods": {"on_each_member's_sign": {"agree": 2, "disagree": 0}, "on_each_pair's_order": {"agree": 0, "disagree": 0, "too_close_to_tell": 1}}, "r²SCAN against r²SCAN+rVV10": {"on_each_member's_sign": {"agree": 2, "disagree": 0}, "on_each_pair's_order": {"agree": 0, "disagree": 0, "too_close_to_tell": 1}, "mean_difference": 0.18, "mean_absolute_difference_as_percent_of_the_mean_size": 24.3, "mean_absolute_difference_in_changes_between_members_as_percent_of_their_mean_size": null}, "rev-vdW-DF2 against r²SCAN+rVV10": {"on_each_member's_sign": {"agree": 2, "disagree": 0}, "on_each_pair's_order": {"agree": 0, "disagree": 0, "too_close_to_tell": 1}, "mean_difference": 0.155, "mean_absolute_difference_as_percent_of_the_mean_size": 20.9, "mean_absolute_difference_in_changes_between_members_as_percent_of_their_mean_size": null}, "PBE0-D3(BJ) against r²SCAN+rVV10": {"on_each_member's_sign": {"agree": 2, "disagree": 0}, "on_each_pair's_order": {"agree": 0, "disagree": 0, "too_close_to_tell": 1}, "mean_difference": 0.07, "mean_absolute_difference_as_percent_of_the_mean_size": 9.5, "mean_absolute_difference_in_changes_between_members_as_percent_of_their_mean_size": null}}}]}